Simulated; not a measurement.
{"film": "amorphous In–Sn oxide (In:Sn = 5:1)", "defect": "one added H", "series": "Added H atoms in amorphous In–Sn oxide (In:Sn = 5:1), from site to site", "method": "Plane-wave PAW DFT in our DFT code, at the one k-point (¼, ¼, ¼) and at the film's own fixed lattice. r²SCAN found the structures, with the middle of a smooth cutoff at 330 eV in the searches and then at 540 eV. HSE06, DD-PBE0 and HISS are single points at those structures, at 510 eV. DD-PBE0 has 1/ε∞ = 0.242 of exact exchange, by the film's calculated ε∞, and HISS is a double range-separated hybrid. An even number of electrons was relaxed without spin, and then tested for a lower magnetic state in r²SCAN, but in the hybrids only at saddles with a narrow gap. \"HSE06, relaxed\" is no single point, but has each structure converged again in HSE06. At each charge DFT relaxed starting structures about the site, and for a full shell that stayed there a learned potential proposed more. The lowest form at the site was taken, which needn't be the lowest in the cell. Where hops were searched, it then settled, step by step, into any lower minimum that it reaches with its electrons kept, either over less than 0.2 eV or, if that minimum is no hop away, by a way no higher than its lowest hop. Values are for the settled form unless they say otherwise. H was searched throughout one sphere, of radius 3.5 Å about an O, so its forms lie at different places. At +1 it's a hydroxyl. At −1 it was searched as H⁻ on metal, and separately as a hydroxyl beside two electrons that metals trap within 4.2 Å of the H, and a level takes the lower of those in each method unless it says otherwise. That second search mostly began by drawing two metals together as the O between them made way, or by making room for a lone pair on any Sn, Sb or Ge. It had no learned potential, hops or settling, so how fast its form arises is unknown, and charge 0 wasn't started from it. A hop moves an O or H by over 1.5 Å to another site, or changes what an H is bonded to. It keeps any trapped electrons at every minimum and saddle on its way, and in r²SCAN has a barrier back of at least 0.15 eV. Its barrier is r²SCAN's highest saddle over the start, with no zero-point energy or correction for images. Where it has several, those within 0.1 eV of that one were tested too, and some lower ones, as where its prefactor is large. Its rate adds the waiting time over any of them that lengthens the wait by a quarter or more in some method. An untested one may still be the slowest. A rate is along that one way, and counts no time in any minimum but the start. A hop's end may fall further. A single hop may be undone, so these aren't the activation energies of diffusion. Climbing-image nudged elastic bands (NEBs) ran towards the likeliest neighbouring minima. A saddle was sought at each hump, and any that converged was relaxed down both sides, until saddles, or NEBs with no hump, joined the two ends, or a few rounds had run. The lowest hops found are given, with each sort of end in turn. Rates are from harmonic transition-state theory with quantum modes and no thermal expansion, times Skodje and Truhlar's tunnelling factor for a parabolic barrier. A prefactor is one saddle's rate divided by exp(−barrier/kT), so it includes the zero-point energy, which the barrier leaves out. Every method's rate has r²SCAN's prefactor, in which any other mode within 15 cm⁻¹ of zero counts as 15. The modes are the whole cell's, at the lower cutoff. Structures and charges are r²SCAN's. A metal counts as bonded to O and to H within 2.65 and 2.45 Å for In and 2.6 and 2.35 Å for Sn. A bond to O is broken or made if it passes that by 0.15 Å on both sides. Coordinates are in Å from the O, the vacant site, the H or the middle of two H.", "film's_making": "The film is modelled by 6 cubic and periodic cells of 155 atoms, with no surface and no hydrogen of their own. They're fully oxidised (In at +3, Sn at +4), so no cation dopes them, and they have no carriers. A learned potential cooled each from a melt, at 30 K/ps from 1,900 to 700 K, at no pressure. Its cations began mixed at random, and cells so small can't show whether they would separate. 3 more of this film's cells were dropped for beginning to crystallise. r²SCAN relaxed the cells to zero pressure, though a cube keeps a shear stress, mostly of 1 to 2 GPa, and aged them: it put a vacancy (neutral, and +2) or a proton at each O, or a hydride beside each metal atom, relaxed, undid that and relaxed again, and kept forms that were over 0.04 eV lower with no O–O or metal–metal bond. A wider search can still find lower ones. A sputtered or ALD film isn't made so, and its structure may differ.", "known_errors": "A random sample of defects was repeated, across some tens of amorphous oxides of In or Sn with various other cations. At the same structures, 55 r²SCAN barriers differed in VASP by 0.04 eV (root mean square; 5% of their mean). Against the RPA at the same structures, 227 barriers differed by 14% of their mean in r²SCAN, 8% in HSE06, 7% in DD-PBE0 and 18% in HISS (root mean squares). On average r²SCAN's were 7% lower, and HISS's 7% higher. The following tests are of the same methods in amorphous In–Ga–Zn oxides, and not in this film. At 34 sites r²SCAN's search was repeated with twice the effort and another seed. Of their 50 lowest barriers, 37 stayed within 0.05 eV. The rest moved by a median of 24%, and three several-fold, mostly as the defect began in another form. At the full cutoff and with opposite finite differences, 12 hops' r²SCAN prefactors moved by 0.08 of a decade (root mean square; 20%), but the harmonic approximation itself wasn't tested. Converged again in cells eight times as large, in r²SCAN at the lower cutoff, 61 barriers moved by 0.10 eV (root mean square; 12% of their mean), and most where the defect rearranges the film widely. Nine more had saddles whose filled level lay over r²SCAN's conduction edge or within 0.3 eV of it, and at least four of those ionised. Even with their electrons kept at the defect, the nine fell by 25% on average (17% in HSE06 at those structures), and two by over 75%. ", "lab_check": "Nothing that this method gives for defects in this film has been checked against measurements. Against six measured amorphous oxides with Sn or Mg, HSE06's gaps were on average 31% too narrow, and HISS's and DD-PBE0's 12 and 15% off (root mean squares). What follows is of the same method in oxides of In, Ga and Zn alone. We found no measurement of single hops in a film, or of H⁻'s, so only H⁺'s long-range diffusion was tested. For H⁺ in crystalline In₂O₃, HSE06's diffusivity at 450 °C was 6 times the measured one, within our bar of 30 times, but its activation energy was 44% (0.21 eV) too high, which misses our bar of 25%. In amorphous InGaZnO₄, HSE06's diffusivity (a geometric mean of eight cells) was off from four measured ones by a factor of 12 (from the logarithms' root mean square), within the bar of 30, being about 12 times too low at 100 °C and 19 times too high at 400. Its activation energy was 54% (0.44 eV) over the slope through those four, which misses the bar of 25%, and the other methods' were 46 to 68% over. The search was widened after the first comparison, in which HSE06 had a factor of 14 and 61%. The four are from one study, by way of a later paper's figure, of films rich in H whose ratio we took to be 1:1:1, and don't lie on one line: deuterium's slope up to 200 °C is 0.89 eV, and H's from 300 °C is 1.29. In crystalline ZnO, where we set no bar as measured slopes disagree, HSE06's diffusivity at 300 °C was about 85 times two measured ones, which traps may lower. Models of films' anneals and transistors' drift that were built on like calculations have missed their tests against measurements.", "cell": {"atoms": "In50 Sn10 O95", "side_Å": 12.59, "film's_density_g/cm³": 6.92}, "site": "cell 2, site 95, an O that was chosen at random, apart from its cell's others", "charges": [{"charge": "+1", "start": {"hydrogen_is": "a hydroxyl", "hydrogen": [{"nearest_O_Å": 0.999, "next_O_Å": 1.63, "between_those_O_Å": 2.62, "nearest_O's_metals": "Sn at 2.04 Å (5 O), In at 2.11 Å (6 O)", "Bader_charge_e": 0.64}]}, "search": "29 relaxations at neighbouring places, 40 NEBs and 42 saddles", "hops": [{"hop": "the proton moves to another O", "saddles_on_the_way": 2, "H_moves_Å": [1.97], "film's_change": {"furthest_move": "Sn by 0.96 Å", "move_over_0.5_Å": "1 Sn and 3 O", "bonds_broken": "1 In–O and 1 Sn–O", "bonds_made": "2 In–O and 2 Sn–O"}, "saddle": {"its_unstable_mode_moves_most": "H", "hydrogen": [{"nearest_O_Å": 1.195, "next_O_Å": 1.25, "between_those_O_Å": 2.43, "nearest_O's_metals": "Sn at 2.02 Å (6 O), In at 2.16 Å (6 O)", "Bader_charge_e": 0.63}], "atoms_within_3.5_Å_of_the_moving_H_xyz": "H 0.00 0.00 0.00; O 1.14 -0.34 0.15; O -1.22 0.17 -0.20; Sn 0.77 -2.16 0.94; In -1.21 0.54 -2.26; O 0.28 2.15 -1.47; O -1.21 -2.46 1.21; In -2.95 -0.82 0.29; In 0.56 3.03 0.49; O 0.99 -1.17 2.79; O 0.31 -0.87 -3.12; In 3.29 -0.36 0.17; O 1.05 -3.08 -0.82; O 1.76 2.18 2.07", "imaginary_wavenumber_cm⁻¹": 852}, "end": {"hydrogen_is": "a hydroxyl", "hydrogen": [{"nearest_O_Å": 0.99, "next_O_Å": 1.83, "between_those_O_Å": 2.77, "nearest_O's_metals": "In at 2.10 Å (5 O), In at 2.16 Å (5 O)", "Bader_charge_e": 0.62}]}, "end_over_the_start_eV": {"r²SCAN": 0.56, "HSE06": 0.66, "DD-PBE0": 0.66, "HISS": 0.78, "HSE06, relaxed": 0.65}, "barrier_eV": {"r²SCAN": 0.72, "HSE06": 0.82, "DD-PBE0": 0.82, "HISS": 0.99, "HSE06, relaxed": 0.84}, "barrier's_range_across_methods": {"eV": 0.27, "percent_of_their_mean": 32}, "zero-point_change_eV": -0.14, "other_saddles_that_slow_it": [{"over_r²SCAN's_highest_eV": {"r²SCAN": -0.06, "HSE06": -0.09, "DD-PBE0": -0.09, "HISS": -0.17}, "imaginary_wavenumber_cm⁻¹": 83, "zero-point_change_eV": -0.02, "prefactor_THz": {"100 °C": 2.8, "250 °C": 2.8, "400 °C": 2.9}}], "rates": {"100 °C": {"prefactor_THz": 110.0, "log10_of_the_rate_per_second": {"r²SCAN": 3.4, "HSE06": 2.5, "DD-PBE0": 2.5, "HISS": 0.6, "HSE06, relaxed": 2.1}, "range_in_decades": 2.8, "H's_rate_over_D's": 1.2}, "250 °C": {"prefactor_THz": 37.0, "log10_of_the_rate_per_second": {"r²SCAN": 6.0, "HSE06": 5.2, "DD-PBE0": 5.2, "HISS": 3.9, "HSE06, relaxed": 5.0}, "range_in_decades": 2.0, "H's_rate_over_D's": 1.2}, "400 °C": {"prefactor_THz": 21.0, "log10_of_the_rate_per_second": {"r²SCAN": 7.4, "HSE06": 6.8, "DD-PBE0": 6.8, "HISS": 5.8, "HSE06, relaxed": 6.6}, "range_in_decades": 1.6, "H's_rate_over_D's": 1.2}}, "notes": ["Its rates, and H's over D's (in r²SCAN), count the other saddle given too, while the barrier and the prefactor beside them are those of r²SCAN's highest alone. A height over it is from single points at both saddles, as the search left them, with spin tested only at a narrow gap. Relaxed HSE06 takes HSE06's."]}, {"hop": "the proton moves to another O", "saddles_on_the_way": 2, "H_moves_Å": [1.61], "film's_change": {"furthest_move": "O by 0.67 Å", "move_over_0.5_Å": "1 O and 1 Sn", "bonds_broken": "2 In–O and 1 Sn–O", "bonds_made": "1 Sn–O"}, "saddle": {"its_unstable_mode_moves_most": "H", "hydrogen": [{"nearest_O_Å": 1.2, "next_O_Å": 1.27, "between_those_O_Å": 2.43, "nearest_O's_metals": "Sn at 2.08 Å (5 O), In at 2.09 Å (5 O)", "Bader_charge_e": 0.61}], "atoms_within_3.5_Å_of_the_moving_H_xyz": "H 0.00 0.00 0.00; O -0.63 -0.99 0.24; O 0.98 0.80 -0.12; In 1.23 -1.72 0.85; O -1.96 1.30 -0.90; In -0.04 2.10 -1.70; O 0.56 0.20 -2.66; In 1.40 1.52 1.88; O -0.57 1.19 2.55; In -1.78 2.16 1.06; In 0.06 -1.90 -2.52; In 2.61 0.46 -1.76; O 1.22 -2.77 -1.03; O 1.54 -0.67 2.75; Sn -2.09 -2.28 0.98; O 3.21 -1.24 0.27", "imaginary_wavenumber_cm⁻¹": 1082}, "end": {"hydrogen_is": "a hydroxyl", "hydrogen": [{"nearest_O_Å": 0.998, "next_O_Å": 1.71, "between_those_O_Å": 2.66, "nearest_O's_metals": "In at 2.20 Å (6 O), In at 2.35 Å (6 O), In at 2.38 Å (5 O)", "Bader_charge_e": 0.61}]}, "end_over_the_start_eV": {"r²SCAN": 0.65, "HSE06": 0.56, "DD-PBE0": 0.57, "HISS": 0.5, "HSE06, relaxed": 0.59}, "barrier_eV": {"r²SCAN": 0.87, "HSE06": 0.83, "DD-PBE0": 0.83, "HISS": 0.82, "HSE06, relaxed": 0.86}, "barrier's_range_across_methods": {"eV": 0.05, "percent_of_their_mean": 6}, "zero-point_change_eV": -0.08, "rates": {"100 °C": {"prefactor_THz": 33.0, "log10_of_the_rate_per_second": {"r²SCAN": 1.7, "HSE06": 2.4, "DD-PBE0": 2.3, "HISS": 2.4, "HSE06, relaxed": 2.0}, "range_in_decades": 0.7, "H's_rate_over_D's": 4.5}, "250 °C": {"prefactor_THz": 11.0, "log10_of_the_rate_per_second": {"r²SCAN": 4.6, "HSE06": 5.1, "DD-PBE0": 5.0, "HISS": 5.1, "HSE06, relaxed": 4.8}, "range_in_decades": 0.5, "H's_rate_over_D's": 2.8}, "400 °C": {"prefactor_THz": 6.4, "log10_of_the_rate_per_second": {"r²SCAN": 6.3, "HSE06": 6.6, "DD-PBE0": 6.6, "HISS": 6.6, "HSE06, relaxed": 6.4}, "range_in_decades": 0.4, "H's_rate_over_D's": 2.3}}}, {"hop": "the proton moves to another O", "saddles_on_the_way": 4, "at_the_highest": "a rearrangement on the way", "H_moves_Å": [0.98], "film's_change": {"furthest_move": "O by 1.48 Å", "move_over_0.5_Å": "3 O, 1 In and 1 Sn", "bonds_broken": "4 In–O and 2 Sn–O", "bonds_made": "2 In–O and 1 Sn–O"}, "saddle": {"its_unstable_mode_moves_most": "O", "hydrogen": [{"nearest_O_Å": 0.981, "next_O_Å": 1.79, "between_those_O_Å": 2.73, "nearest_O's_metals": "Sn at 2.05 Å (5 O), In at 2.12 Å (6 O)", "Bader_charge_e": 0.62}], "moving_O's_metals": "In at 2.06 Å (5 O), In at 2.09 Å (6 O), In at 2.32 Å (6 O)", "atoms_within_3.5_Å_of_the_moving_O_xyz": "O 0.00 0.00 0.00; In 0.66 -1.95 -0.01; In 0.73 1.76 0.85; In -2.16 -0.32 0.77; O -1.54 -2.09 -0.22; O -1.24 1.23 1.95; H -0.40 -0.19 2.67; O 2.40 1.14 -0.56; O -0.30 0.09 -2.79; Sn 1.61 0.33 -2.31; O -0.12 -1.12 2.77; O -2.56 0.69 -1.57; O 1.75 -1.72 -1.91; O -0.70 3.01 -0.58; O 1.99 0.68 2.38; In -1.91 -1.21 -2.25; In -1.17 2.05 -2.48", "imaginary_wavenumber_cm⁻¹": 45}, "end": {"hydrogen_is": "a hydroxyl", "hydrogen": [{"nearest_O_Å": 1.017, "next_O_Å": 1.55, "between_those_O_Å": 2.56, "nearest_O's_metals": "In at 2.08 Å (5 O), In at 2.21 Å (7 O), In at 2.42 Å (5 O)", "Bader_charge_e": 0.62}]}, "end_over_the_start_eV": {"r²SCAN": 0.76, "HSE06": 0.59, "DD-PBE0": 0.6, "HISS": 0.41, "HSE06, relaxed": 0.61}, "barrier_eV": {"r²SCAN": 1.02, "HSE06": 0.84, "DD-PBE0": 0.85, "HISS": 0.64, "HSE06, relaxed": 0.87}, "barrier's_range_across_methods": {"eV": 0.38, "percent_of_their_mean": 45}, "zero-point_change_eV": 0.07, "other_saddles_that_slow_it": [{"over_r²SCAN's_highest_eV": {"r²SCAN": 0.0, "HSE06": -0.01, "DD-PBE0": -0.01, "HISS": -0.03}, "imaginary_wavenumber_cm⁻¹": 60, "zero-point_change_eV": 0.07, "prefactor_THz": {"100 °C": 0.057, "250 °C": 0.086, "400 °C": 0.1}}], "rates": {"100 °C": {"prefactor_THz": 0.042, "log10_of_the_rate_per_second": {"r²SCAN": -3.4, "HSE06": -0.9, "DD-PBE0": -1.0, "HISS": 1.8, "HSE06, relaxed": -1.2}, "range_in_decades": 5.2, "H's_rate_over_D's": 0.9}, "250 °C": {"prefactor_THz": 0.064, "log10_of_the_rate_per_second": {"r²SCAN": 0.7, "HSE06": 2.5, "DD-PBE0": 2.5, "HISS": 4.5, "HSE06, relaxed": 2.3}, "range_in_decades": 3.7, "H's_rate_over_D's": 0.9}, "400 °C": {"prefactor_THz": 0.079, "log10_of_the_rate_per_second": {"r²SCAN": 3.0, "HSE06": 4.4, "DD-PBE0": 4.3, "HISS": 5.9, "HSE06, relaxed": 4.2}, "range_in_decades": 2.9, "H's_rate_over_D's": 0.9}}, "notes": ["Its rates, and H's over D's (in r²SCAN), count the other saddle given too, while the barrier and the prefactor beside them are those of r²SCAN's highest alone. A height over it is from single points at both saddles, as the search left them, with spin tested only at a narrow gap. Relaxed HSE06 takes HSE06's."]}], "notes": ["It also shifts to and from a neighbouring place, over less than 0.2 eV and with too low a barrier back to count as a hop."]}, {"charge": "−1", "start": {"hydrogen_is": "H on metal", "hydrogen": [{"nearest_O_Å": 2.666, "its_metals": "Sn at 1.80 Å (5 O), In at 2.40 Å (4 O)", "Bader_charge_e": -0.45}]}, "search": "22 relaxations at neighbouring places, 18 NEBs and 19 saddles", "ionising": "It can give electrons to the conduction band, as it becomes a hydroxyl. In r²SCAN the lowest such way found has its top 1.00 eV over the start. That is only an upper bound, and has no rate, since the band lies well over its true edge at this k-point.", "hops": [{"hop": "H moves among the metals", "saddles_on_the_way": 1, "H_moves_Å": [1.97], "film's_change": {"furthest_move": "In by 1.11 Å", "move_over_0.5_Å": "3 In, 6 O and 1 Sn", "bonds_broken": "8 In–O", "bonds_made": "4 In–O"}, "saddle": {"its_unstable_mode_moves_most": "H", "hydrogen": [{"nearest_O_Å": 2.39, "its_metals": "In at 2.01 Å (5 O), Sn at 2.30 Å (5 O)", "Bader_charge_e": -0.47}], "atoms_within_3.5_Å_of_the_moving_H_xyz": "H 0.00 0.00 0.00; In -1.64 0.98 0.61; Sn 1.27 -1.90 -0.22; O -0.35 -1.87 -1.45; O 0.00 2.24 1.26; O -1.04 -0.08 2.37; O 1.27 1.32 -1.99; In 1.66 2.27 -0.04; In -0.17 -0.36 -3.00; O 0.12 -2.88 1.15; O 2.67 -1.02 -1.36; O -3.14 -0.61 0.55; O -2.34 -0.31 -2.27; In -2.46 -1.95 -0.95; O 2.71 -1.68 1.32", "imaginary_wavenumber_cm⁻¹": 308}, "end": {"hydrogen_is": "H on metal", "hydrogen": [{"nearest_O_Å": 2.453, "its_metals": "In at 1.79 Å (5 O), In at 2.13 Å (5 O)", "Bader_charge_e": -0.45}]}, "end_over_the_start_eV": {"r²SCAN": 0.44, "HSE06": 0.58, "DD-PBE0": 0.58, "HISS": 0.8, "HSE06, relaxed": 0.57}, "barrier_eV": {"r²SCAN": 0.88, "HSE06": 1.06, "DD-PBE0": 1.05, "HISS": 1.34, "HSE06, relaxed": 1.08}, "barrier's_range_across_methods": {"eV": 0.47, "percent_of_their_mean": 43}, "zero-point_change_eV": -0.13, "rates": {"100 °C": {"prefactor_THz": 6500.0, "log10_of_the_rate_per_second": {"r²SCAN": 4.0, "HSE06": 1.5, "DD-PBE0": 1.6, "HISS": -2.3, "HSE06, relaxed": 1.3}, "range_in_decades": 6.3, "H's_rate_over_D's": 1.8}, "250 °C": {"prefactor_THz": 3500.0, "log10_of_the_rate_per_second": {"r²SCAN": 7.1, "HSE06": 5.3, "DD-PBE0": 5.4, "HISS": 2.6, "HSE06, relaxed": 5.2}, "range_in_decades": 4.5, "H's_rate_over_D's": 1.5}, "400 °C": {"prefactor_THz": 2700.0, "log10_of_the_rate_per_second": {"r²SCAN": 8.9, "HSE06": 7.5, "DD-PBE0": 7.6, "HISS": 5.4, "HSE06, relaxed": 7.4}, "range_in_decades": 3.5, "H's_rate_over_D's": 1.4}}, "notes": ["Its prefactor is unusually large, as the modes are much softer at the saddle. The harmonic rate may be too high."]}, {"hop": "H moves among the metals", "saddles_on_the_way": 2, "H_moves_Å": [3.63], "film's_change": {"furthest_move": "O by 1.42 Å", "move_over_0.5_Å": "8 O and 2 In", "bonds_broken": "10 In–O", "bonds_made": "7 In–O and 1 Sn–O"}, "saddle": {"its_unstable_mode_moves_most": "H", "hydrogen": [{"nearest_O_Å": 2.251, "its_metals": "In at 1.71 Å (5 O)", "Bader_charge_e": -0.31}], "atoms_within_3.5_Å_of_the_moving_H_xyz": "H 0.00 0.00 0.00; In -0.40 1.66 0.08; O 0.58 -1.66 -1.40; O -0.95 0.77 -2.21; O 1.10 1.12 1.99; O 0.55 -2.20 1.38; Sn -0.75 -2.57 -0.20; O 2.56 0.45 -1.22; O -2.25 1.65 1.14; In 2.41 -1.84 -0.40; In 1.04 1.26 -2.64; Sn 1.18 -0.79 2.79; O -2.40 -1.83 -1.04; In 2.87 1.24 0.77; O 0.80 2.99 -1.53", "imaginary_wavenumber_cm⁻¹": 77}, "end": {"hydrogen_is": "H on metal", "hydrogen": [{"nearest_O_Å": 2.228, "its_metals": "In at 1.79 Å (5 O), In at 2.06 Å (6 O), In at 2.14 Å (5 O)", "Bader_charge_e": -0.42}]}, "end_over_the_start_eV": {"r²SCAN": 0.76, "HSE06": 0.94, "DD-PBE0": 0.93, "HISS": 1.22, "HSE06, relaxed": 0.93}, "barrier_eV": {"r²SCAN": 1.0, "HSE06": 1.12, "DD-PBE0": 1.11, "HISS": 1.35, "HSE06, relaxed": 1.13}, "barrier's_range_across_methods": {"eV": 0.36, "percent_of_their_mean": 31}, "zero-point_change_eV": -0.08, "other_saddles_that_slow_it": [{"over_r²SCAN's_highest_eV": {"r²SCAN": -0.03, "HSE06": -0.07, "DD-PBE0": -0.07, "HISS": -0.1}, "imaginary_wavenumber_cm⁻¹": 77, "zero-point_change_eV": -0.02, "prefactor_THz": {"100 °C": 27.0, "250 °C": 29.0, "400 °C": 31.0}}], "rates": {"100 °C": {"prefactor_THz": 1800.0, "log10_of_the_rate_per_second": {"r²SCAN": 0.4, "HSE06": -0.8, "DD-PBE0": -0.8, "HISS": -3.6, "HSE06, relaxed": -0.9}, "range_in_decades": 3.9, "H's_rate_over_D's": 0.8}, "250 °C": {"prefactor_THz": 1500.0, "log10_of_the_rate_per_second": {"r²SCAN": 4.1, "HSE06": 3.3, "DD-PBE0": 3.3, "HISS": 1.4, "HSE06, relaxed": 3.3}, "range_in_decades": 2.8, "H's_rate_over_D's": 0.9}, "400 °C": {"prefactor_THz": 1400.0, "log10_of_the_rate_per_second": {"r²SCAN": 6.2, "HSE06": 5.6, "DD-PBE0": 5.6, "HISS": 4.1, "HSE06, relaxed": 5.6}, "range_in_decades": 2.1, "H's_rate_over_D's": 0.9}}, "notes": ["Its prefactor is unusually large, as the modes are much softer at the saddle. The harmonic rate may be too high.", "Its rates, and H's over D's (in r²SCAN), count the other saddle given too, while the barrier and the prefactor beside them are those of r²SCAN's highest alone. A height over it is from single points at both saddles, as the search left them, with spin tested only at a narrow gap. Relaxed HSE06 takes HSE06's."]}]}], "note_on_the_runs": "A run of rough relaxations has up to four, with the time of all and the steps of the longest.", "run_times": ["rough r²SCAN relaxations of a search, in our DFT code, 14 runs (156 atoms): 184 to 1,015 s each on 4 vCPUs (AMD EPYC, Intel Xeon).", "rough r²SCAN bands, with their saddles and descents, in our DFT code, 58 runs (156 atoms): 173 to 4,959 s each on 4 vCPUs (AMD EPYC, AMD EPYC 9755, Intel Xeon).", "r²SCAN saddle search and single point, in our DFT code, 5 runs (156 atoms): 207 to 290 s each on 8 vCPUs (AMD EPYC, AMD EPYC 9755).", "single points in HSE06, DD-PBE0, HISS, with the search for lower states, in our DFT code, 10 runs (156 atoms): 37 to 49 s each on one H100.", "HSE06 saddle search and single point, in our DFT code, 5 runs (156 atoms): 27 to 53 s each on one H100.", "r²SCAN relaxation and single point, in our DFT code, 5 runs (156 atoms): 231 to 381 s each on 8 vCPUs (AMD EPYC 9755, Intel Xeon).", "HSE06 relaxation and single point, in our DFT code, 5 runs (156 atoms): 20 to 23 s each on one H100.", "the whole cell's rough r²SCAN force constants, by finite differences, in our DFT code, 11 runs (156 atoms): 143 to 200 s each on one H100.", "single points in r²SCAN, HSE06, DD-PBE0, HISS, with the search for lower states, in our DFT code, 7 runs (156 atoms): 37 to 52 s each on one H100."]}